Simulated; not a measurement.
{"series": "Zr through openings in monolayer GaSe", "what_changes": "the opening", "about": "These values are gathered from the members' own records, and the series may have further members that aren't given here. A pair of members is compared in the methods that have both. The methods disagree on it if two put it in opposite orders, each by more than any stated margin, and it's otherwise too close to tell if one is within that margin. Signs are counted likewise. A percentage is null where the mean size is within the margin. Agreement between methods doesn't show that they're right.", "quantities": [{"quantity": "the barrier for one neutral atom to pass through, from where it lands on the upper face (0 where it falls into the opening; a low one can hide a deep trap, as it leaves out the energy to get away), in eV", "methods_and_checks": ["Plane-wave PAW DFT in our DFT code, on a neutral, free-standing sheet. r²SCAN+rVV10 (in TaS₂ and NbS₂, rev-vdW-DF2) relaxed the minima and paths, which the learned potential PET-MAD-S 1.6 proposed, and the other functionals are single points at its structures. The barriers are unchecked, as we found no measured one for a metal's passage through a known opening. Against related measurements, mostly on supported sheets or bulk crystals, r²SCAN+rVV10 missed two of our marks. Taking a top under the free atom's energy plus 0.3 eV as passable, it gave 4 of 5 reported outcomes (3 of them inferred with DFT's help), but not the only one that was blocked, Au at bilayer silica. For K on graphene it gave a binding 46% (0.46 eV) stronger, and a height just over 7% lower, than those on graphite, against marks of 25% and 7%. It met our marks on 6 bond lengths in graphene's holes (1.2% off on average; 4 are EXAFS fits of N-doped carbon powders) and on adatoms' sites and magnetism (5 of 6 right, but not Co's site). The search can miss a lower path or minimum. A second one, with other random starts and twice the effort, moved 5 of 58 random cases' barriers by over 0.1 eV: one down by 0.4 eV (53%), and four up by 8 to 14%. Another learned potential led DFT to a barrier over 0.1 eV lower in 2 of 27 (by 4 to 5%), and to such a deeper minimum in 1 of 28 (by 7% of its binding). Cells about twice as large moved 10 barriers by 0.05 eV on average (1.5% of their mean, but 45% of the smallest), and their binding energies by up to 7%, though the cases that depend most on the k-mesh weren't among them. In 4 cases VASP, on the same structures, differed by up to 0.02 eV in the barrier (at most 8%) and up to 0.13 eV in the binding energy (29% of that one)."], "members": [{"member": "no defect", "note": "The finer k-mesh moved r²SCAN+rVV10's binding energy from 4.98 to 4.67 eV, so it probably depends on the cell's size too. At the landing from above the guest has pulled one of the sheet's atoms from its place, so the opening has changed.", "r²SCAN+rVV10": 2.18, "HSE06+rVV10": 2.02, "rev-vdW-DF2": 2.23, "RPBE": 2.66}, {"member": "one Se vacancy in the upper face", "note": "A trap lies on the path, out of which the atom has to climb about 3.9 eV in r²SCAN+rVV10, more than the barrier from above. On the way from below the atom meets a trap, out of which it has to climb about 2.4 eV in r²SCAN+rVV10, more than the barrier from that side. In r²SCAN+rVV10 the cell's moment is 0 μB at the upper landing and 2 at the top, so the barrier assumes that the spin changes freely on the way.", "r²SCAN+rVV10": 2.17, "HSE06+rVV10": 2.18, "rev-vdW-DF2": 2.13, "RPBE": 2.09}], "agreement": {"margin": 0.1, "all methods": {"on_each_member's_sign": {"agree": 2, "disagree": 0}, "on_each_pair's_order": {"agree": 0, "disagree": 1}}, "HSE06+rVV10 against r²SCAN+rVV10": {"on_each_member's_sign": {"agree": 2, "disagree": 0}, "on_each_pair's_order": {"agree": 0, "disagree": 0, "too_close_to_tell": 1}, "mean_difference": -0.075, "mean_absolute_difference_as_percent_of_the_mean_size": 3.9, "mean_absolute_difference_in_changes_between_members_as_percent_of_their_mean_size": null}, "rev-vdW-DF2 against r²SCAN+rVV10": {"on_each_member's_sign": {"agree": 2, "disagree": 0}, "on_each_pair's_order": {"agree": 0, "disagree": 0, "too_close_to_tell": 1}, "mean_difference": 0.005, "mean_absolute_difference_as_percent_of_the_mean_size": 2.1, "mean_absolute_difference_in_changes_between_members_as_percent_of_their_mean_size": null}, "RPBE against r²SCAN+rVV10": {"on_each_member's_sign": {"agree": 2, "disagree": 0}, "on_each_pair's_order": {"agree": 0, "disagree": 0, "too_close_to_tell": 1}, "mean_difference": 0.2, "mean_absolute_difference_as_percent_of_the_mean_size": 12.9, "mean_absolute_difference_in_changes_between_members_as_percent_of_their_mean_size": null}}}, {"quantity": "the atom's binding energy in the deepest minimum that was found at the opening with the sheet's atoms in their places, from the free atom (positive where it binds), in eV", "methods_and_checks": ["Plane-wave PAW DFT in our DFT code, on a neutral, free-standing sheet. r²SCAN+rVV10 (in TaS₂ and NbS₂, rev-vdW-DF2) relaxed the minima and paths, which the learned potential PET-MAD-S 1.6 proposed, and the other functionals are single points at its structures. The barriers are unchecked, as we found no measured one for a metal's passage through a known opening. Against related measurements, mostly on supported sheets or bulk crystals, r²SCAN+rVV10 missed two of our marks. Taking a top under the free atom's energy plus 0.3 eV as passable, it gave 4 of 5 reported outcomes (3 of them inferred with DFT's help), but not the only one that was blocked, Au at bilayer silica. For K on graphene it gave a binding 46% (0.46 eV) stronger, and a height just over 7% lower, than those on graphite, against marks of 25% and 7%. It met our marks on 6 bond lengths in graphene's holes (1.2% off on average; 4 are EXAFS fits of N-doped carbon powders) and on adatoms' sites and magnetism (5 of 6 right, but not Co's site). The search can miss a lower path or minimum. A second one, with other random starts and twice the effort, moved 5 of 58 random cases' barriers by over 0.1 eV: one down by 0.4 eV (53%), and four up by 8 to 14%. Another learned potential led DFT to a barrier over 0.1 eV lower in 2 of 27 (by 4 to 5%), and to such a deeper minimum in 1 of 28 (by 7% of its binding). Cells about twice as large moved 10 barriers by 0.05 eV on average (1.5% of their mean, but 45% of the smallest), and their binding energies by up to 7%, though the cases that depend most on the k-mesh weren't among them. In 4 cases VASP, on the same structures, differed by up to 0.02 eV in the barrier (at most 8%) and up to 0.13 eV in the binding energy (29% of that one)."], "members": [{"member": "no defect", "note": "The finer k-mesh moved r²SCAN+rVV10's binding energy from 4.98 to 4.67 eV, so it probably depends on the cell's size too. At the landing from above the guest has pulled one of the sheet's atoms from its place, so the opening has changed.", "r²SCAN+rVV10": 4.67, "HSE06+rVV10": 4.78, "rev-vdW-DF2": 5.22, "RPBE": 4.75}, {"member": "one Se vacancy in the upper face", "note": "In r²SCAN+rVV10 a minimum with an atom of the sheet out of its place lies 1.11 eV deeper.", "r²SCAN+rVV10": 5.42, "HSE06+rVV10": 5.69, "rev-vdW-DF2": 5.77, "RPBE": 4.99}], "agreement": {"margin": 0.1, "all methods": {"on_each_member's_sign": {"agree": 2, "disagree": 0}, "on_each_pair's_order": {"agree": 1, "disagree": 0}}, "HSE06+rVV10 against r²SCAN+rVV10": {"on_each_member's_sign": {"agree": 2, "disagree": 0}, "on_each_pair's_order": {"agree": 1, "disagree": 0}, "mean_difference": 0.19, "mean_absolute_difference_as_percent_of_the_mean_size": 3.8, "mean_absolute_difference_in_changes_between_members_as_percent_of_their_mean_size": 21.3}, "rev-vdW-DF2 against r²SCAN+rVV10": {"on_each_member's_sign": {"agree": 2, "disagree": 0}, "on_each_pair's_order": {"agree": 1, "disagree": 0}, "mean_difference": 0.45, "mean_absolute_difference_as_percent_of_the_mean_size": 8.9, "mean_absolute_difference_in_changes_between_members_as_percent_of_their_mean_size": 26.7}, "RPBE against r²SCAN+rVV10": {"on_each_member's_sign": {"agree": 2, "disagree": 0}, "on_each_pair's_order": {"agree": 1, "disagree": 0}, "mean_difference": -0.175, "mean_absolute_difference_as_percent_of_the_mean_size": 5.1, "mean_absolute_difference_in_changes_between_members_as_percent_of_their_mean_size": 68.0}}}]}